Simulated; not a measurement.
{"formula": "Cu2O3", "space_group": "R-3c", "property": "band gap", "method": {"name": "HSE06, without phonons or spin–orbit coupling", "program": "dft", "known_error": "In our tests on nine magnetic oxides of copper, HSE06's gap was always wider than the measured one, by 1.4 eV on average."}, "notes": ["HSE06's band edges were sought on its k-mesh, at points where the ground state's bands lie at or near their edges, and where its own levels pointed to a narrower gap. So a place that symmetry doesn't fix is usually taken from those bands, and is only rough.", "Coordinates of k are in the reciprocal axes of the conventional cell.", "The remaining notes are on the crystal's structure and ground state.", "r²SCAN can choose the wrong magnetic order, or give one to a crystal that really has none."], "values": {"band_gap_eV": 2.09, "gap_type": "indirect", "valence_top_at": "zone-boundary point k = (0, 0, 1.5)", "conduction_bottom_at": "near k = (0.2, 0.28, 1)", "least_direct_gap_eV": 2.22, "least_direct_gap_at": "zone-boundary point k = (0, 0, 1.5)", "sizes_of_the_largest_moments_within_atomic_spheres_μB": {"Cu": 1.05}}, "structure": {"cell": {"a": 4.915, "c": 13.437}, "sites": [["Cu", "12c", 0, 0, 0.1521], ["O", "18e", 0.3055, 0, 0.25]], "relaxed_in": "r²SCAN", "starting_structure": "a calculated one from the Alexandria database"}, "ground_state": {"method": "r²SCAN", "program": "dft", "energy_above_hull_meV_per_atom": 66, "band_gap_eV": 0.66, "magnetic_order": "antiferromagnetic"}, "run_times": {"this_property": ["HSE06 single point with band energies (10 atoms, 108 k-points, bands at 9 k-points, spin-polarised): 23 s on 16 vCPUs (AMD EPYC)."]}}